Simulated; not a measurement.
{"formula": "Zr6AuAl", "space_group": "P4/mmm", "property": "optical response and colour of a metal", "method": {"name": "r²SCAN", "program": "dft", "known_error": "In our tests on 21 metals, its reflectance near 633 nm missed the measured one by 4 percentage points in the median, but by 19 to 28 in copper, TiN and AuAl₂, and in an earlier test by 38 in VN."}, "notes": ["The spectrum is that of independent particles, without local fields or spin–orbit coupling. The free electrons' damping isn't calculated, but taken as 0.1 eV. The transitions between bands are smeared by 0.1 eV, and their lifetimes, which would smooth peaks and dips, are left out.", "A reflectance is a flat surface's at normal incidence, and the colour is that of its mirror reflection in daylight. They and ε are means over polarisations. The film is free-standing and has that mean ε, and the sunlight is AM1.5G. The sphere is far smaller than the wavelength, and a value for a range is a mean over photon energy.", "The lowest plasmon is taken as the first energy at which ε₁ rises through zero with an ε₂ under 2, or under 5 if that zero is sharp. The strongest peak of energy loss can lie far higher. Over 8 eV ε₁ often grazes zero, so the plasmon can be many eV wide, and another zero could have counted. Its energy hasn't been tested against measurement."], "values": {"unscreened_plasma_energy_of_free_electrons_eV": 3.33, "least_unscreened_plasma_energy_over_polarisations_eV": 2.95, "polarisation_of_plasmon_and_onset": "across c", "lowest_plasmon_eV": 15.85, "interband_onset_eV": null, "reflectance_percent": {"450 nm": 53, "550 nm": 58, "633 nm": 63, "650 nm": 64}, "permittivity_at_633_nm": {"ε1": -8.1, "ε2": 21}, "interband_ε2": {"0.5 eV": 76, "0.75 eV": 65, "1 eV": 49, "1.25 eV": 41, "1.5 eV": 33, "2 eV": 20, "3 eV": 14, "5 eV": 6.4}, "plasmonic_quality_−ε1/ε2_at_633_nm": 0.38, "colour_CIELAB": {"L*": 81, "a*": 1, "b*": 6, "C*": 6}, "sunlight_absorbed_by_an_opaque_piece_percent": 36, "daylight_through_a_10_nm_film_percent": 23, "width_of_hyperbolic_range_eV": 0.0, "absorption_of_a_small_sphere_in_water_um2_per_um3": {"400 to 700 nm": 16, "700 to 1350 nm": 3.9}, "mean_interband_ε2_from_800_to_2500_nm": 51}, "structure": {"cell": {"a": 4.357, "c": 8.812}, "sites": [["Zr", "1a", 0, 0, 0], ["Zr", "1b", 0, 0, 0.5], ["Zr", "4i", 0, 0.5, 0.2528], ["Au", "1c", 0.5, 0.5, 0], ["Al", "1d", 0.5, 0.5, 0.5]], "relaxed_in": "r²SCAN", "starting_structure": "a calculated one from the Alexandria database"}, "ground_state": {"method": "r²SCAN", "program": "dft", "energy_above_hull_meV_per_atom": 47, "magnetic_order": "none"}, "notes_on_the_results": {"notes": ["The free electrons' plasma energy is 3.33 eV (3.5 across c and 2.9 along c). The plasmon is given for light polarised across c, where the crystal conducts best. With the transitions between bands, the lowest plasmon lies at 15.85 eV, where that polarisation's ε₁ rises through zero and ε₂, with the free electrons' part, is 0.64.", "Up to 8 eV, the mean ε₂ of the transitions between bands has a local peak of 7.9 at 7.5 eV. For light polarised across c, the ε₂ of the transitions between bands is already over 1 at 0.3 eV, the lowest energy that is looked at, so no onset is given. A clear window, in which it stays under 1 just above the plasmon, is looked for only where the plasmon lies under 5 eV.", "The absorption of a small sphere of it in water has no strong, clear peak between 0.5 and 5 eV, but rises to 83 μm² per μm³ by 5 eV. The sphere's plasmon needs ε₁ near −3.5 and a small ε₂."]}, "run_times": {"this_property": ["r²SCAN single point with independent-particle optics (8 atoms, 384 k-points, 192-point k-mesh for the optics, 127 bands, k·p interpolation between the k-points): 71 s on 4 vCPUs (AMD EPYC)."]}}